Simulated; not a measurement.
{"formula": "IrAs2", "space_group": "P2_1/c", "property": "relaxed structure and ground state", "method": {"name": "PBEsol", "program": "VASP 6.6.1", "in_general": "The crystal is relaxed with density functional theory in VASP, a plane-wave PAW code, using PBEsol, a GGA functional, with spin. DFT starts from a learned potential's guess (PET-MAD or PET-OMat) where that lies near the starting structure, and from the starting structure too where the guess goes far. A few collinear magnetic orders are tried wherever a moment survives, and the relaxation keeps the starting symmetry unless such an order lowers it. All this is at 0 K, for perfectly ordered crystals, without zero-point energy, spin–orbit coupling, a Hubbard U or long-range dispersion forces. VASP gives the energies, forces and stresses, and our own optimiser moves the atoms and the cell, with the stress corrected for the finite cutoff."}, "values": {"volume_Å3_per_atom": 17.42, "density_g_per_cm3": 10.87, "formation_energy_eV_per_atom": -0.493, "band_gap_eV": 0.88, "least_direct_gap_eV": 0.99, "magnetic_order": "none"}, "structure": {"cell": {"a": 6.062, "b": 6.078, "c": 6.171, "beta": 113.15}, "sites": [["Ir", "4e", 0.2274, -0.0001, 0.2068], ["As", "4e", 0.1616, 0.1298, 0.8141], ["As", "4e", 0.3459, 0.6274, 0.1243]], "relaxed_in": "PBEsol", "starting_structure": "a measured one from the Crystallography Open Database", "before_relaxation": {"space_group": "P2_1/c", "cell": {"a": 6.055, "b": 6.072, "c": 6.159, "beta": 113.2}, "sites": [["Ir", "4e", 0.218, 0, 0.207], ["As", "4e", 0.162, 0.134, 0.818], ["As", "4e", 0.349, 0.625, 0.13]]}}, "measured": ["Measured at an unlisted temperature: a = 6.055 Å, b = 6.072 Å, c = 6.159 Å and β = 113.20° (Acta Chemica Scandinavica, 1971; COD 9009907). The relaxed volume is 0.5% larger. In the measured cell, the relaxed fractional coordinates put every atom within 0.06 Å of its measured place."], "notes_on_the_results": {"notes": ["Relaxed IrAs₂: space group P2_1/c, 12 atoms in the primitive cell, 17.42 Å³ per atom, 10.87 g/cm³", "Neighbours: Ir has 6 As at 2.42 to 2.51 Å and 1 Ir at 2.93 Å [IrAs₆ octahedron, angles 81 to 106°]. As1 has 3 Ir (1 at 2.42, 1 at 2.43 and 1 at 2.44 Å) and 1 As at 2.47 Å. As2 has 1 As at 2.47 Å and 3 Ir (1 at 2.49, 1 at 2.50 and 1 at 2.51 Å).", "Formation energy: −0.493 eV per atom, from fcc Ir (space group Fm-3m) and grey As (space group R-3m).", "Magnetism: no moments survive from a start with parallel spins.", "Band gap (PBEsol): 0.88 eV, indirect, from the zone-boundary point k = (0.5, 0, 0) to Γ. The least direct gap is 0.99 eV, at a point near k = (0.41, 0.48, −0.55). Here k is in the reciprocal axes of the conventional cell."]}, "run_times": {"this_calculation": ["VASP, PBEsol single point, 3 runs (12 atoms): from 50 s (3×3×3 k-mesh, spin-polarised, light settings) to 73 s (128 k-points) on 16 vCPUs (AMD EPYC), summing to 3.0 min.", "The learned potential PET-OMat, finite-difference Hessian to precondition DFT's relaxation (12 atoms): 13 s on 4 vCPUs (AMD EPYC).", "VASP, PBEsol relaxation (12 atoms, 48 k-points, 4 steps): 3.2 min on 16 vCPUs (AMD EPYC).", "VASP, PBEsol single point with band energies (12 atoms, 48 k-points, bands at 284 k-points): 4.3 min on 16 vCPUs (AMD EPYC).", "Together these used 2.8 vCPU-hours."]}}